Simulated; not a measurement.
{"formula": "Mg3CrN3", "space_group": "P6_3/mmc", "property": "electric field gradients and quadrupole couplings", "method": {"name": "r²SCAN", "program": "dft", "known_error": "In our tests on 74 crystals, none a known magnet or with a U, 83 quadrupole couplings lay typically 10% from the measured ones, but small ones can be far off, and in four salts with nearly degenerate d orbitals Fe's Mössbauer splittings were mostly 1.6 to 3 times too large."}, "notes": ["The gradients are for atoms at rest. Vzz is the tensor's principal value of largest size. A coupling is the size of eQVzz/h, for the isotope's tabulated quadrupole moment Q (Stone, IAEA, INDC(NDS)-0833, 2021).", "The remaining notes are on the crystal's structure and ground state.", "r²SCAN can choose the wrong magnetic order, or give one to a crystal that really has none."], "caution": "The crystal's structure or ground state is in some doubt; see the notes after the results.", "values": {"sites": {"Mg": {"Vzz_1e21_V_per_m2": 2.49, "asymmetry": 0.36, "isotope": "25Mg", "quadrupole_coupling_size_MHz": 12.0, "highest_NQR_line_MHz": 3.51}, "Cr": {"Vzz_1e21_V_per_m2": -7.23, "asymmetry": 0.66, "isotope": "53Cr", "quadrupole_coupling_size_MHz": 26.2, "highest_NQR_line_MHz": 14.0}, "N": {"Vzz_1e21_V_per_m2": 3.74, "asymmetry": 0.04, "Vzz_axis": "along c", "isotope": "14N", "quadrupole_coupling_size_MHz": 1.85, "highest_NQR_line_MHz": 1.41}}}, "structure": {"cell": {"a": 6.851, "c": 4.348}, "sites": [["Mg", "6h", 0.8283, 0.6566, 0.25], ["Cr", "2c", "1/3", "2/3", 0.25], ["N", "6h", 0.184, 0.368, 0.25]], "relaxed_in": "r²SCAN", "starting_structure": "a calculated one from the Alexandria database"}, "ground_state": {"method": "r²SCAN", "program": "dft", "energy_above_hull_meV_per_atom": 129, "magnetic_order": "antiferromagnetic"}, "notes_on_the_results": {"notes": ["By Löwdin's projections, N's p orbital along the axis of Vzz holds 1.45 electrons, and the two across it 1.58 each on average. These counts move charge from anions to cations, so they compare only between sites with like neighbours, and to about 0.03 electron. In our tests an imbalance of under 0.2 electron followed the gradient poorly.", "The gradients are those of the magnetic state, whose order, uneven filling of the orbitals or slight distortion can give a site a gradient or an asymmetry that the structure's symmetry forbids. Where it makes a site's atoms differ, the largest is given. Vzz runs from +1.38 to +3.74 at N and from +2.00 to +2.49 at Mg. An NQR line leaves out the hyperfine field of that order, which would split it.", "The remaining notes are on the crystal's structure and ground state.", "Another structure of this formula, one built by analogy with a form of Ca₃CrN₃, in space group Cmcm, lies 41 meV per atom below the crystal.", "In its magnetic order, a distortion strains the crystal by up to 1.1% and shifts atoms by up to 0.05 Å, which is averaged out in the structure that is given.", "Without a U, the gap in r²SCAN of a compound with moments on an open d shell can be several times too narrow."]}, "run_times": {"this_property": ["r²SCAN single point with electric field gradients (28 atoms, 112 k-points, spin-polarised): 50 s on 16 vCPUs (Intel Xeon).", "r²SCAN single point (28 atoms, 112 k-points, spin-polarised): 32 s on 16 vCPUs (Intel Xeon).", "Together these used 22 vCPU-minutes."]}}